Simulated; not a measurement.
{"formula": "Nd2ScSi2", "space_group": "P4/mbm", "property": "magnetic moments under pressure", "method": {"name": "r²SCAN, from cells of slightly less and more volume with the shape and atoms relaxed, at 0 K", "program": "our DFT code", "known_error": "In our tests of r²SCAN on three strongly magnetic metals, the net moment's fall with pressure was within 12% of the measured one in two of them, but three times too small in YFe₂, and in 29 crystals whose d ln m/d ln V was 1 or more, another meta-GGA found no magnetic order in half, and typically differed by a factor of two in the rest; none of those tests used our PAW files with 4f in the core."}, "notes": ["The remaining notes are on the crystal's structure and ground state.", "Nd is calculated as trivalent, with its 4f electrons held in the core, so their moment and levels are left out. Its PAW file is pslibrary's, regenerated with an added f projector that was set by agreement with VASP."], "caution": "The crystal's structure or ground state is in some doubt; see the notes after the results.", "structure": {"cell": {"a": 7.391, "c": 4.428}, "sites": [["Nd", "4g", 0.1773, 0.6773, 0], ["Sc", "2b", 0, 0, 0.5], ["Si", "4h", 0.3822, 0.8822, 0.5]], "relaxed_in": "r²SCAN", "starting_structure": "a calculated one from the Materials Project"}, "values": {"log_moment_slope_with_log_volume": 2.74, "hydrostatic_bulk_modulus_GPa": 78.6}, "ground_state": {"method": "r²SCAN", "program": "our DFT code", "energy_above_hull_meV_per_atom": 0, "magnetic_order_without_4f_moments": "ferromagnetic"}, "notes_on_the_results": {"notes": ["With 2% less and more volume (steps of 0.02 in ln V), and the shape and atoms relaxed, in the same magnetic order, the pressure changes by +1.63 and −1.51 GPa, which is a bulk modulus of 78.6 GPa. Each 1% of volume changes a by 0.34% and c by 0.32%.", "The integral of the spin density's size, which is 0.10 μB per atom, changes by −5.76% when squeezed and by +5.20% when stretched, so d ln m/d ln V is 2.74. The net moment changes by −0.026 and +0.023 μB per formula unit.", "The remaining notes are on the crystal's structure and ground state.", "DFT often gives a metal weak moments, outside its 4f shells, that the real one lacks, so this one's may not be real."]}, "run_times": {"this_property": ["Our DFT code, r²SCAN relaxation in a fixed cell, 5 runs (10 atoms, 350 k-points, spin-polarised): from 19 s (1 step) to 29 s (3 steps) on 16 vCPUs (AMD EPYC), summing to 2.0 min."]}}